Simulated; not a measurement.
{"formula": "Ti2AlSb3", "space_group": "P-4m2", "property": "plasma frequency and Fermi velocity", "method": {"name": "r²SCAN", "program": "The DFT code and BoltzTraP2 26.3.1", "known_error": "In our tests on 28 metals, its plasma frequencies missed the measured ones by 13% in the median and were mostly too high, most of all in the magnets Fe and FeSn, at 1.7 and 2.6 times the measured."}, "notes": ["BoltzTraP2 interpolated the bands from 165 irreducible k-points. The sums over the Fermi surface are at 300 K, without spin–orbit coupling. The plasma frequency is Drude's, unscreened. All electrons are taken to have one mean free path λ, which isn't calculated. Correlations that make electrons heavier are left out."], "values": {"plasma_frequency_eV": 3.4, "rms_fermi_velocity_1e5_m_per_s": 4.57, "resistivity_times_mean_free_path_1e-16_ohm_m2": 20.7, "lowest_plasma_frequency_eV": 1.53, "highest_plasma_frequency_eV": 4.02, "resistivity_times_mean_free_path_along_best_axis_1e-16_ohm_m2": 14.9, "resistivity_times_mean_free_path_along_worst_axis_1e-16_ohm_m2": 96.8}, "structure": {"cell": {"a": 3.825, "c": 8.348}, "sites": [["Ti", "2g", 0, 0.5, 0.2601], ["Al", "1a", 0, 0, 0], ["Sb", "1b", 0.5, 0.5, 0], ["Sb", "2g", 0, 0.5, 0.6183]], "relaxed_in": "r²SCAN", "starting_structure": "a calculated one, made by putting other elements into a structure from the Materials Project or the Crystallography Open Database and relaxing it with the learned potential PET-OMat"}, "ground_state": {"method": "r²SCAN", "program": "dft", "energy_above_hull_meV_per_atom": 57, "magnetic_order": "none"}, "notes_on_the_results": {"notes": ["The plasma frequency is 4.02 eV in the ab plane and 1.53 along c, with a root mean square of 3.40. On their own k-mesh, these sums have 0.43 states per eV and atom at the Fermi level.", "The resistivity times λ is 14.9 × 10⁻¹⁶ Ω m² in the ab plane and 96.8 along c, with a harmonic mean of 20.7."]}, "run_times": {"this_property": ["r²SCAN single point with band energies, 2 runs (6 atoms, 384 k-points): 10 s (bands at 72 k-points) and 10 s (bands at 165 k-points) on 4 vCPUs (AMD EPYC).", "r²SCAN single point with band energies (6 atoms, 384 k-points, bands at 320 k-points): 10 s on 16 vCPUs (AMD EPYC).", "BoltzTraP2, band interpolation and Boltzmann transport, 2 runs (6 atoms, 4 bands): 4 s (72 irreducible k-points) and 4 s (165 irreducible k-points) on 4 vCPUs (AMD EPYC).", "Together these used 4.5 vCPU-minutes."]}}